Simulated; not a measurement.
{"material": "amorphous As₂₆Ge₂₁Te₄₃Se₁₀", "family": "infrared chalcogenide glasses", "design": {"base": "Te", "second": "Ge", "second_percent": 21, "third": "As", "third_percent": 26, "fourth": "Se", "fourth_percent": 10}, "nominal_atomic_percent": {"As": 26.0, "Ge": 21.0, "Se": 10.0, "Te": 43.0}, "method": "One cell of this glass, which learned potentials quenched from the melt and DFT then relaxed. One cell's values scatter about the glass's. The melts were cooled under a load, which was chosen to bring six trial glasses near their measured densities. So fast a quench leaves more disorder than a real glass has, and the composition may really crystallise or unmix. VASP then calculated the cells in r²SCAN+rVV10 at one k-point, without spin. A cell counts as relaxed if no force is over 0.15 eV/Å. A learned potential proposes how the ions follow a strain or a field, and directions in which it slides are pinned. That can leave one cell's modulus a fifth too high. The moduli are Voigt's averages, an upper bound. Neighbours are counted within 0.4 Å of the sum of their covalent radii but not across four-membered rings, and their means are over the atoms. The mean bond length averages each kind of bond's median. The formation energy is from the elements' crystals and molecules, whose runs had their own cutoff and k-meshes, with no correction. The electrons' responses are plain r²SCAN's. The spectrum is of independent electrons on a finer mesh, with the empty bands raised by HSE06's shift. Tauc's line is fitted where α is 100,000 to 400,000 per cm. The index is at 1550 nm, from that spectrum alone. The index leaves out the defects' absorption, below the Tauc gap or under 0.25 eV in r²SCAN. A nearly gapless cell's index can be a fifth from the others'.", "check_against_measurements": {"summary": "Against measurements on chalcogenide films and glasses, this method's mean error, and its root-mean-square error in a change, were: density 3% low and 4% (32 cases, and 1 with no value); Young's modulus 14% low and 20% (32 cases); index 7% high and 11% (18 cases); dielectric constant κ 4% high and 24% (8 cases, and 2 with no value); Tauc gap 22% low and 29% (27 cases). Over amorphous materials of all sorts, they were 1% high and 2% for 50 bond lengths, and 1% high and 13% for 53 coordination numbers. Between like materials the Tauc gap did no better than predicting no change. There were too few cases to judge dielectric constant κ. No formation energy or thermal conductivity was compared.", "properties": {"density": {"bar": "met", "least_change_taken_as_resolved": "10%"}, "Young's modulus": {"bar": "missed, with an error in a change of 20%, against a bar of 13% and 44% for predicting no change", "least_change_taken_as_resolved": "22%"}, "refractive index": {"bar": "missed, with an error in a change of 11%, against a bar of 3.5% and 22% for predicting no change", "least_change_taken_as_resolved": "13%"}, "mean bond length": {"bar": "missed, with an error in a change of 2.7% among films, against a bar of 2% and 22% for predicting no change", "least_change_taken_as_resolved": "4%"}, "mean coordination number": {"bar": "missed, with an error in a change of 13% (15% among films), against a bar of 10% and 69% for predicting no change", "least_change_taken_as_resolved": "17%"}}, "failed": {"Tauc gap, between like materials": "an error in a change of 29%, against a bar of 9% and 24% for predicting no change"}}, "atoms_in_the_cell": {"As": 26, "Ge": 21, "Se": 10, "Te": 43}, "density_g_per_cm3": 5.214, "youngs_modulus_gpa": 22.317, "mean_coordination": 2.68, "mean_bond_length_angstrom": 2.586, "formation_energy_ev_per_atom": 0.044, "static_dielectric_constant": 17.998, "refractive_index": 4.042, "tauc_gap_ev": 0.646, "bulk_modulus_gpa": 18.254, "shear_modulus_gpa": 8.608, "electronic_dielectric_constant": 13.097, "hse06_gap_between_levels_at_gamma_ev": 0.892, "failures": [], "structure_from_the_learned_potential": {"cubic_cell_side_angstrom": 14.553, "positions_angstrom": {"As": [[12.199, 12.032, 4.973], [11.555, 13.893, 6.537], [6.99, 5.0, 8.41], [1.07, 3.112, 0.164], [5.367, 4.652, 6.494], [7.168, 11.764, 14.538], [11.108, 1.007, 4.676], [4.716, 10.642, 4.033], [11.779, 8.539, 4.13], [12.847, 7.269, 5.975], [5.741, 8.481, 1.519], [3.002, 8.667, 11.556], [6.872, 9.523, 3.46], [6.823, 1.601, 0.917], [9.157, 13.198, 13.999], [13.238, 9.309, 7.28], [11.313, 6.805, 13.59], [2.29, 13.03, 2.773], [5.245, 12.734, 5.381], [4.959, 8.201, 9.992], [8.298, 10.962, 2.072], [2.897, 5.996, 7.302], [6.248, 3.463, 13.958], [2.493, 8.258, 6.236], [5.762, 5.872, 10.49], [13.05, 14.442, 10.081]], "Ge": [[13.623, 9.725, 0.049], [5.294, 0.969, 7.243], [4.357, 2.067, 13.204], [9.537, 14.146, 1.711], [6.508, 11.803, 9.469], [14.311, 10.533, 11.161], [0.592, 2.393, 12.38], [1.912, 1.45, 5.504], [8.326, 0.652, 8.87], [5.567, 8.68, 7.354], [0.916, 8.695, 8.077], [12.149, 3.247, 5.016], [12.079, 8.343, 9.225], [9.102, 1.688, 6.01], [7.786, 0.58, 13.479], [9.185, 7.34, 9.632], [13.836, 12.994, 1.252], [1.336, 4.934, 5.681], [11.29, 3.029, 13.08], [5.992, 10.092, 11.223], [13.798, 2.105, 1.5]], "Se": [[7.03, 10.708, 7.412], [11.165, 6.147, 9.056], [7.757, 7.264, 7.66], [0.748, 10.842, 13.281], [14.293, 10.631, 2.149], [10.536, 4.765, 0.014], [4.04, 10.704, 12.415], [10.09, 9.53, 9.771], [8.171, 14.114, 6.754], [6.414, 2.056, 9.205]], "Te": [[0.754, 14.505, 11.375], [4.487, 13.429, 9.25], [5.007, 4.651, 1.378], [12.167, 11.997, 10.784], [10.152, 8.416, 0.803], [13.605, 8.035, 11.286], [12.214, 0.935, 14.299], [2.526, 3.601, 3.865], [2.834, 1.257, 0.615], [4.166, 11.515, 1.679], [10.302, 10.276, 5.495], [14.102, 3.345, 6.797], [13.986, 14.112, 7.596], [11.445, 12.439, 2.411], [9.173, 2.174, 1.927], [13.766, 7.087, 0.224], [4.064, 0.097, 3.967], [1.236, 6.446, 9.385], [11.286, 10.374, 13.626], [3.494, 6.753, 13.37], [0.567, 7.303, 4.561], [3.004, 2.304, 7.829], [7.81, 9.671, 13.016], [6.136, 6.689, 5.012], [6.772, 2.714, 5.184], [1.295, 11.662, 4.747], [10.209, 2.392, 8.327], [3.851, 7.343, 3.002], [1.608, 10.854, 9.363], [10.195, 4.887, 5.734], [7.226, 6.329, 1.126], [8.029, 6.282, 11.702], [7.747, 13.184, 3.328], [14.282, 0.294, 3.302], [3.182, 12.279, 6.928], [9.143, 2.164, 11.849], [5.531, 14.433, 12.359], [12.779, 4.182, 2.684], [10.057, 6.644, 3.564], [13.159, 3.848, 11.399], [8.604, 13.098, 10.409], [2.899, 3.367, 11.484], [2.226, 8.18, 0.763]]}}, "structure_relaxed_by_dft": {"cubic_cell_side_angstrom": 14.589, "positions_angstrom": {"As": [[12.113, 12.08, 5.237], [11.472, 14.058, 6.709], [7.389, 4.989, 8.379], [1.069, 3.147, 0.145], [5.631, 4.673, 6.574], [7.188, 11.691, 14.435], [11.167, 1.034, 4.749], [4.579, 10.712, 4.029], [11.535, 8.686, 4.328], [12.843, 7.448, 6.052], [5.682, 8.561, 1.581], [3.056, 8.417, 11.382], [6.809, 9.616, 3.514], [6.882, 1.539, 0.957], [9.229, 13.13, 14.015], [13.336, 9.534, 7.306], [11.38, 6.843, 13.53], [2.281, 13.141, 2.649], [5.096, 12.834, 5.397], [5.15, 7.985, 9.961], [8.241, 10.954, 2.005], [2.881, 6.077, 7.165], [6.38, 3.471, 14.095], [2.679, 8.463, 6.299], [6.017, 5.653, 10.406], [13.113, 14.522, 10.2]], "Ge": [[13.725, 9.72, 0.116], [5.121, 0.904, 7.473], [4.473, 2.116, 13.253], [9.577, 14.093, 1.737], [6.299, 11.74, 9.419], [14.513, 10.631, 11.3], [0.68, 2.389, 12.381], [1.77, 1.581, 5.547], [8.225, 0.607, 8.807], [4.913, 8.659, 7.464], [0.99, 8.853, 8.059], [12.278, 3.257, 5.03], [12.285, 8.49, 9.285], [9.12, 1.85, 5.983], [7.856, 0.492, 13.554], [9.517, 7.176, 9.722], [13.676, 12.947, 1.333], [1.256, 5.176, 5.485], [11.347, 2.967, 13.06], [6.044, 9.982, 11.201], [13.806, 2.052, 1.429]], "Se": [[6.482, 10.524, 7.325], [11.617, 6.174, 9.179], [8.189, 7.213, 7.775], [0.823, 10.917, 13.464], [14.317, 10.633, 2.239], [10.6, 4.766, 14.515], [4.087, 10.355, 12.491], [10.225, 9.431, 10.022], [8.066, 14.325, 6.592], [6.407, 2.097, 9.249]], "Te": [[0.85, 14.538, 11.354], [4.356, 13.474, 9.306], [5.106, 4.617, 1.518], [12.338, 12.058, 10.858], [10.23, 8.44, 0.746], [13.802, 8.132, 11.328], [12.315, 0.823, 14.212], [2.322, 3.639, 3.722], [2.875, 1.343, 0.597], [4.145, 11.557, 1.64], [10.174, 10.409, 5.833], [14.255, 3.478, 6.777], [13.948, 14.29, 7.661], [11.405, 12.353, 2.642], [9.267, 2.143, 1.898], [13.779, 7.081, 0.187], [3.989, 0.154, 3.942], [1.238, 6.524, 9.245], [11.382, 10.47, 13.793], [3.243, 6.412, 13.198], [0.283, 7.364, 4.374], [2.958, 2.444, 7.821], [7.902, 9.554, 13.005], [5.986, 7.116, 5.481], [7.113, 3.235, 4.848], [1.361, 11.611, 4.598], [10.208, 2.24, 8.414], [3.789, 7.337, 2.966], [1.756, 10.926, 9.466], [10.502, 5.007, 5.944], [7.198, 6.426, 1.145], [8.192, 6.155, 11.73], [7.601, 13.178, 3.167], [14.304, 0.257, 3.272], [2.925, 12.501, 6.845], [9.139, 2.11, 11.877], [5.601, 14.482, 12.406], [12.58, 4.061, 2.591], [9.875, 6.67, 3.844], [13.247, 3.796, 11.39], [8.515, 12.964, 10.185], [3.008, 3.271, 11.399], [2.305, 8.002, 0.674]]}}, "run_times": ["melt and quench on a learned NEP in LAMMPS, and an anneal on PET-MAD-S 1.6, 6 runs (100 atoms): 821 to 1,142 s each on 4 vCPUs (AMD EPYC).", "r²SCAN+rVV10 relaxation in VASP, 6 runs (100 atoms): 324 to 1,337 s each on 16 vCPUs (AMD EPYC, Intel Xeon).", "r²SCAN response to a field in VASP, with no result, 2 runs: 125 to 128 s each on 16 vCPUs (AMD EPYC).", "r²SCAN+rVV10 elastic constants in VASP, 6 runs (100 atoms): 693 to 1,136 s each on 16 vCPUs (AMD EPYC, Intel Xeon).", "HSE06 levels in VASP, 4 runs (100 atoms): 170 to 245 s each on 16 vCPUs (AMD EPYC, Intel Xeon).", "r²SCAN optical spectrum in VASP, 4 runs (100 atoms): 439 to 665 s each on 16 vCPUs (AMD EPYC).", "r²SCAN response to a field in VASP, 2 runs (100 atoms): 1,407 to 1,605 s each on 16 vCPUs (Intel Xeon).", "r²SCAN+rVV10 force constants in VASP, 2 runs (100 atoms): 600 to 739 s each on 16 vCPUs (AMD EPYC)."]}